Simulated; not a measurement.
{"formula": "CsICl2", "space_group": "R-3m", "property": "orbital make-up of the electronic states", "method": {"name": "r²SCAN+rVV10, with Löwdin's projections of the states", "program": "our DFT code", "known_error": "In our tests on 61 crystals, our DFT code and VASP agreed within 0.05 eV on a centre and 1 point on a share nine times in ten, but another choice of orbitals often changes a share by 10 to 60% of itself, and typically moves a centre by 0.1 eV, or by 0.3 for an early metal's d and 0.7 for a metal's p."}, "notes": ["Our DFT code projects the states on free atoms' orbitals, made orthogonal by Löwdin's method, and our own script averages over energy, so counts and shares are approximate.", "A shell's centre is the mean energy of the middle 80% of its filled states, over all its element's atoms, and its marks are the means around their 10% and 90% points. Its count includes its share of the bonds, so a formally empty shell has one too.", "Energies are from the valence-band top, and states are counted down to −17 eV. A shell may have gaps between its marks, so its centre is a mean and needn't be a level. Weight in a distant band can pull a mark far out, and the centre too.", "The shares of the highest filled and the lowest empty state are means over any states that are degenerate with them. Those within 0.3 eV can differ, since a flatter band nearby can outweigh that state.", "The rest of the states lies in shells that aren't named, such as most elements' outer s, or in no orbital, as between the atoms. Most metals' empty p shells aren't projected on, so their neighbours' counts and shares take in part of that weight.", "The empty d shell of Cs isn't projected on, so the other atoms' shares take in part of that weight.", "These states are calculated without spin–orbit coupling, which would split Cs 5p and I 5p.", "The remaining notes are on the crystal's structure and ground state.", "A crystal with this formula and space group has been made, but this one began from another, predicted structure, and needn't have the same arrangement of atoms.", "The gap of a halide in r²SCAN+rVV10 is typically 25 to 35% too narrow, by our tests.", "With spin–orbit coupling a gap in r²SCAN+rVV10 is usually too narrow, so it needn't be nearer the real one than the gap without."], "values": {"filled_shells": {"Cs 5p": {"electrons_per_atom": 6.0, "centre_eV": -6.81, "lower_mark_eV": -6.9, "upper_mark_eV": -6.7}, "I 5p": {"electrons_per_atom": 4.8, "centre_eV": -1.3, "lower_mark_eV": -4.4, "upper_mark_eV": -0.1}, "Cl 3p": {"electrons_per_atom": 5.5, "centre_eV": -1.98, "lower_mark_eV": -3.9, "upper_mark_eV": -0.7}}, "shares_within_0.3_eV_of_the_valence_band_top_percent": {"I 5p": 67, "Cl 3p": 33, "the rest": 1}, "shares_within_0.3_eV_of_the_conduction_band_bottom_percent": {"I 5p": 53, "Cl 3p": 37, "the rest": 10}, "shares_of_the_highest_filled_state_percent": {"I 5p": 63, "Cl 3p": 36, "the rest": 1}, "shares_of_the_lowest_empty_state_percent": {"I 5p": 48, "Cl 3p": 31, "the rest": 21}}, "structure": {"cell": {"a": 5.716, "c": 21.697}, "sites": [["Cs", "3a", 0, 0, 0], ["I", "3b", 0, 0, 0.5], ["Cl", "6c", 0, 0, 0.3818]], "relaxed_in": "r²SCAN+rVV10", "starting_structure": "a calculated one from the Alexandria database"}, "ground_state": {"method": "r²SCAN+rVV10", "program": "our DFT code", "energy_above_hull_meV_per_atom": 104, "magnetic_order": "none"}, "notes_on_the_results": {"notes": ["The highest energy at which Cs 5p holds most of the states is −6.65 eV, and the next band begins 2.15 eV above that.", "The remaining notes are on the crystal's structure and ground state.", "The crystal lies 104 meV per atom above another structure of this formula, a measured one (COD 2106471) in space group R-3m too but with its atoms arranged differently."]}, "run_times": {"this_property": ["Our DFT code, r²SCAN+rVV10 single point with density of states (4 atoms, 5×5×5 k-mesh, 12×12×12 k-mesh for the density of states): 8 s on 16 vCPUs (Intel Xeon)."]}}